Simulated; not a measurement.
{"material": "amorphous Hf₀.₇Ta₀.₃O₂.₁₅ on Si", "family": "amorphous insulators on silicon, germanium and other cubic channels", "design": {"channel": "Si", "host": "Hf", "guest": "Ta", "share": 0.3, "nitrogen": 0}, "what": "one periodic stack of amorphous Hf₀.₇Ta₀.₃O₂.₁₅ and Si(001), with two interfaces", "formula": "Hf24Ta10O89Si88", "method": "A stack is periodic, with two abrupt interfaces on Si(001), and has no native oxide, interlayer, hydrogen or fixed charge. The insulator has just enough extra anions to take the electrons of the faces' cut bonds. The insulator was melted and quenched between the faces by the learned potential PET-MAD, with every mass set to 25 u, under restraints that keep the channel whole, its back bonds free of anions, the anions apart and the film unpolarised. Then r²SCAN relaxed it for up to about eight steps at one k-point, with the channel's inner planes held, and lined up the two sides by the potentials at their atoms. The insulator's edges are medians over 6 cells of the glass alone, which PET-MAD quenched and r²SCAN relaxed. They are from PBE0 with 1/ε∞ of exact exchange, in one snapshot of PET-MAD's zero-point and 300 K vibrations. The channel's edges are HSE06's at r²SCAN's lattice, with the valence edge raised as spin–orbit coupling raises r²SCAN's. The code is our DFT code, but for the channel's lattice and spin–orbit shift and the glass's ε∞, which are VASP's.", "check_against_measurements": {"summary": "This method failed its check, against internal photoemission from one group on 12 channels and photoemission from seven groups on silicon. Between channels, a change in the insulator's conduction edge over the channel's valence edge was 0.68 eV off (root mean square), where 0.5 was allowed and predicting no change gives 0.70. A change of insulator was 0.69 eV off for electrons, against 0.64, and 0.87 for holes, against 0.92. Without silica, both were about twice as far off as predicting no change. Against internal photoemission, the conduction edges of insulators other than silica lay 0.5 eV too low on silicon, on average, and 0.5 eV too high on germanium. Barriers for holes were 0.7 eV too high on average, and Al₂O₃'s and HfO₂'s on silicon 0.9 to 2.3 eV too high. Nine of the alloy channels weren't compared, SiGe among them. The channel's gap, which the barrier for electrons subtracts, is unchecked, as are the density, the permittivity and the bonds.", "properties": {}}, "caveats": ["The potential feels no long-range field, and it sets where the ions near the interface end up, and so the interface's dipole. Melting eight pairs again in r²SCAN moved their mean barriers by up to 0.7 eV, and the standard errors leave that out.", "A stack has a gap if r²SCAN gives it over 0.3 eV at its one k-point. The others are averaged in, and the mean is unsound if they are the majority.", "By our own rule, a cell is partly crystallised if its cations' strongest Bragg peak is over half a perfect crystal's. Glassy ones have 0.15 to 0.4 of it, and some lie between.", "The hybrid's gaps of these glasses can miss those of real films by about 2 eV either way. Silica's is 9.9 eV against a measured 8.9 (Afanas'ev and Stesmans, 2000)."], "against_photoemission": "This very pair wasn't compared. In the check's HfO₂ on Si, the insulator's conduction edge over the channel's valence edge is 0.65 eV below the median of 3 series of measurements (whose values span 0.1 eV), and the barrier for holes is 1.12 eV above the median of 6 series of measurements (whose values span 0.6 eV). In the check's Hf₀.₇Si₀.₃O₂ on Si, the insulator's conduction edge over the channel's valence edge is 0.37 eV below the median of 2 series of measurements (whose values span 0.5 eV), and the barrier for holes is 1.20 eV above the median of 2 series of measurements (whose values span 0.6 eV). In the check's Hf₀.₉Si₀.₁O₂ on Si, the insulator's conduction edge over the channel's valence edge is 0.25 eV below one group's measured value, and the barrier for holes is 0.63 eV above one group's measured value. This design may miss by another amount.", "this_stack": {"electron_barrier_ev": 0.999, "hole_barrier_ev": 3.646, "r2scan_gap_at_one_k_point_ev": 1.219}, "mean_of_all_stacks": {"electron_barrier_ev": 1.02, "hole_barrier_ev": 3.621, "percent_with_a_gap": 100.0}, "partly_crystallised": false, "strongest_bragg_peak_of_the_cations": 0.26, "mean_atom_of_the_channel_faces": {"bonds_to_insulator_anions": 2.0, "bonds_to_insulator_cations": 0.0, "bonds_along_the_face": 0.0, "share_with_under_four_bonds": 0.0}, "largest_force_left_ev_angstrom": 0.078, "quench_ps": 13.8, "structure_from_learned_potential": {"lattice_angstrom": [[10.88, 0.0, 0.0], [0.0, 10.88, 0.0], [0.0, 0.0, 30.013]], "sites_fractional": [["Si", 0.0261, 0.0238, 0.4501], ["Si", 0.2365, 0.2239, 0.4582], ["Si", 0.9874, 0.4706, 0.4556], ["Si", 0.2716, 0.7864, 0.4599], ["Si", 0.4972, 0.9624, 0.4448], ["Si", 0.7853, 0.26, 0.4538], ["Si", 0.5206, 0.5179, 0.4537], ["Si", 0.7325, 0.7173, 0.454], ["Si", 0.1325, 0.3682, 0.4106], ["Si", 0.3815, 0.1215, 0.4106], ["Si", 0.1332, 0.8779, 0.4081], ["Si", 0.3699, 0.6276, 0.413], ["Si", 0.6297, 0.3692, 0.4115], ["Si", 0.8822, 0.1247, 0.405], ["Si", 0.6327, 0.8532, 0.4022], ["Si", 0.882, 0.6173, 0.4103], ["Si", 0.0047, 0.2531, 0.3617], ["Si", 0.2543, 0.0033, 0.3625], ["Si", 0.002, 0.7501, 0.3648], ["Si", 0.2505, 0.5007, 0.3652], ["Si", 0.5016, 0.2502, 0.3645], ["Si", 0.7509, 0.9978, 0.3624], ["Si", 0.4933, 0.7406, 0.3612], ["Si", 0.7514, 0.4976, 0.3639], ["Si", 0.125, 0.125, 0.3172], ["Si", 0.375, 0.375, 0.3172], ["Si", 0.125, 0.625, 0.3172], ["Si", 0.375, 0.875, 0.3172], ["Si", 0.625, 0.125, 0.3172], ["Si", 0.875, 0.375, 0.3172], ["Si", 0.625, 0.625, 0.3172], ["Si", 0.875, 0.875, 0.3172], ["Si", 0.0, 0.0, 0.2719], ["Si", 0.25, 0.25, 0.2719], ["Si", 0.0, 0.5, 0.2719], ["Si", 0.25, 0.75, 0.2719], ["Si", 0.5, 0.0, 0.2719], ["Si", 0.75, 0.25, 0.2719], ["Si", 0.5, 0.5, 0.2719], ["Si", 0.75, 0.75, 0.2719], ["Si", 0.125, 0.375, 0.2266], ["Si", 0.375, 0.125, 0.2266], ["Si", 0.125, 0.875, 0.2266], ["Si", 0.375, 0.625, 0.2266], ["Si", 0.625, 0.375, 0.2266], ["Si", 0.875, 0.125, 0.2266], ["Si", 0.625, 0.875, 0.2266], ["Si", 0.875, 0.625, 0.2266], ["Si", 0.0, 0.25, 0.1813], ["Si", 0.25, 0.0, 0.1813], ["Si", 0.0, 0.75, 0.1813], ["Si", 0.25, 0.5, 0.1813], ["Si", 0.5, 0.25, 0.1813], ["Si", 0.75, 0.0, 0.1813], ["Si", 0.5, 0.75, 0.1813], ["Si", 0.75, 0.5, 0.1813], ["Si", 0.125, 0.125, 0.1359], ["Si", 0.375, 0.375, 0.1359], ["Si", 0.125, 0.625, 0.1359], ["Si", 0.375, 0.875, 0.1359], ["Si", 0.625, 0.125, 0.1359], ["Si", 0.875, 0.375, 0.1359], ["Si", 0.625, 0.625, 0.1359], ["Si", 0.875, 0.875, 0.1359], ["Si", 0.9924, 0.0055, 0.0889], ["Si", 0.2505, 0.2503, 0.0892], ["Si", 0.9966, 0.5021, 0.0885], ["Si", 0.2494, 0.7519, 0.0903], ["Si", 0.4946, 0.0026, 0.0908], ["Si", 0.7548, 0.2484, 0.09], ["Si", 0.4914, 0.5063, 0.0919], ["Si", 0.7527, 0.7496, 0.0896], ["Si", 0.1291, 0.381, 0.044], ["Si", 0.3667, 0.1175, 0.0422], ["Si", 0.1194, 0.8758, 0.0472], ["Si", 0.3708, 0.628, 0.0429], ["Si", 0.622, 0.3804, 0.0523], ["Si", 0.8711, 0.1281, 0.0377], ["Si", 0.6248, 0.8807, 0.0481], ["Si", 0.8683, 0.6218, 0.0402], ["Si", 0.0272, 0.2419, 0.9977], ["Si", 0.2144, 0.0116, 0.9964], ["Si", 0.0175, 0.736, 0.0004], ["Si", 0.2267, 0.5266, 0.9949], ["Si", 0.5157, 0.2412, 0.0088], ["Si", 0.7087, 0.0226, 0.9965], ["Si", 0.519, 0.7411, 0.0036], ["Si", 0.7071, 0.5165, 0.9998], ["O", 0.2057, 0.7718, 0.5084], ["Ta", 0.4191, 0.9966, 0.6062], ["O", 0.0124, 0.2559, 0.8592], ["O", 0.1136, 0.9564, 0.7084], ["O", 0.5772, 0.3901, 0.5759], ["O", 0.5045, 0.4758, 0.887], ["O", 0.93, 0.7496, 0.8656], ["O", 0.9975, 0.518, 0.6298], ["O", 0.5477, 0.9686, 0.6487], ["O", 0.3322, 0.4029, 0.59], ["O", 0.5349, 0.2086, 0.5173], ["O", 0.249, 0.2109, 0.895], ["O", 0.6404, 0.7552, 0.7084], ["Hf", 0.129, 0.3585, 0.8966], ["O", 0.8137, 0.0696, 0.8406], ["Ta", 0.5375, 0.9103, 0.7209], ["O", 0.7138, 0.9709, 0.7086], ["O", 0.212, 0.6145, 0.5883], ["Hf", 0.9404, 0.6942, 0.6384], ["O", 0.4591, 0.6211, 0.6521], ["O", 0.2563, 0.4971, 0.9417], ["O", 0.5734, 0.4036, 0.6703], ["O", 0.0129, 0.5009, 0.88], ["O", 0.6171, 0.1416, 0.9907], ["Hf", 0.0841, 0.8874, 0.9061], ["Ta", 0.7218, 0.4598, 0.7753], ["Hf", 0.2145, 0.2882, 0.7237], ["O", 0.2606, 0.4532, 0.858], ["O", 0.2147, 0.9537, 0.9463], ["O", 0.6564, 0.307, 0.7638], ["O", 0.7684, 0.7698, 0.7848], ["Hf", 0.524, 0.2436, 0.7171], ["Hf", 0.3452, 0.8375, 0.8287], ["O", 0.5072, 0.8328, 0.782], ["O", 0.0519, 0.6429, 0.7964], ["Hf", 0.8962, 0.8635, 0.5407], ["O", 0.0452, 0.9381, 0.5782], ["O", 0.7068, 0.4426, 0.9528], ["Ta", 0.6558, 0.3135, 0.6237], ["O", 0.2389, 0.0467, 0.6181], ["Hf", 0.6311, 0.5981, 0.6718], ["O", 0.2737, 0.0161, 0.8241], ["Ta", 0.6525, 0.0826, 0.5315], ["O", 0.7405, 0.5267, 0.7204], ["Hf", 0.7444, 0.0311, 0.6417], ["O", 0.7491, 0.566, 0.8344], ["O", 0.7902, 0.7672, 0.5002], ["O", 0.9317, 0.931, 0.7658], ["Hf", 0.6108, 0.7029, 0.8187], ["O", 0.7497, 0.2648, 0.8992], ["Ta", 0.8868, 0.1642, 0.8845], ["O", 0.1947, 0.4404, 0.7672], ["Hf", 0.5721, 0.885, 0.9074], ["O", 0.0437, 0.9443, 0.8409], ["O", 0.5605, 0.536, 0.7873], ["Hf", 0.0763, 0.5028, 0.5686], ["O", 0.769, 0.1833, 0.5006], ["O", 0.3958, 0.367, 0.7387], ["O", 0.7014, 0.9616, 0.947], ["O", 0.9582, 0.9595, 0.4917], ["Hf", 0.2181, 0.8024, 0.7049], ["O", 0.6758, 0.1574, 0.5922], ["O", 0.9029, 0.4701, 0.7843], ["O", 0.0416, 0.5071, 0.5047], ["Ta", 0.9344, 0.5927, 0.8382], ["Hf", 0.0511, 0.5388, 0.7408], ["O", 0.3843, 0.2681, 0.8166], ["Hf", 0.344, 0.5971, 0.8867], ["O", 0.2036, 0.6179, 0.6979], ["O", 0.625, 0.6186, 0.4683], ["O", 0.4895, 0.7334, 0.8714], ["O", 0.8132, 0.3681, 0.6271], ["O", 0.3436, 0.8436, 0.5948], ["Hf", 0.8289, 0.8293, 0.7239], ["O", 0.6178, 0.6343, 0.9894], ["O", 0.9888, 0.7057, 0.5704], ["Ta", 0.3694, 0.1466, 0.8589], ["O", 0.7666, 0.9633, 0.5703], ["Hf", 0.9837, 0.3175, 0.6479], ["O", 0.5143, 0.2052, 0.8888], ["O", 0.1267, 0.1315, 0.9932], ["O", 0.5131, 0.984, 0.5562], ["O", 0.3906, 0.877, 0.4684], ["O", 0.6951, 0.8354, 0.8609], ["Hf", 0.1765, 0.8018, 0.5738], ["O", 0.0212, 0.375, 0.7098], ["O", 0.1498, 0.1631, 0.7639], ["O", 0.7634, 0.6549, 0.6327], ["O", 0.1272, 0.1236, 0.4694], ["O", 0.1199, 0.6299, 0.9907], ["Hf", 0.3031, 0.544, 0.6416], ["O", 0.2892, 0.2766, 0.5057], ["Hf", 0.3628, 0.4515, 0.7976], ["O", 0.8796, 0.3706, 0.4671], ["O", 0.9632, 0.0376, 0.9164], ["O", 0.3592, 0.2022, 0.6825], ["O", 0.9537, 0.6863, 0.7076], ["O", 0.1163, 0.1872, 0.6672], ["Ta", 0.5908, 0.3486, 0.9153], ["O", 0.5065, 0.0688, 0.7411], ["O", 0.2279, 0.835, 0.7723], ["O", 0.4837, 0.3251, 0.9647], ["Hf", 0.8597, 0.8929, 0.8289], ["O", 0.8843, 0.8848, 0.6556], ["O", 0.9922, 0.7991, 0.9526], ["Ta", 0.4334, 0.3322, 0.5407], ["O", 0.0908, 0.3265, 0.5911], ["O", 0.4601, 0.4602, 0.4991], ["Hf", 0.2644, 0.2414, 0.6246], ["O", 0.4156, 0.1807, 0.5919], ["O", 0.3853, 0.8597, 0.6964], ["Hf", 0.0608, 0.0066, 0.6448], ["O", 0.1198, 0.8038, 0.6434], ["O", 0.2276, 0.3934, 0.6651], ["O", 0.655, 0.1849, 0.672], ["O", 0.9068, 0.1277, 0.6417], ["O", 0.4493, 0.9735, 0.8707], ["O", 0.4773, 0.8063, 0.9573], ["O", 0.3569, 0.6333, 0.8179], ["Hf", 0.1182, 0.9932, 0.7798], ["O", 0.016, 0.3026, 0.948], ["O", 0.2379, 0.7667, 0.8799], ["O", 0.6089, 0.9993, 0.4787]]}, "structure_after_r2scan": {"lattice_angstrom": [[10.88, 0.0, 0.0], [0.0, 10.88, 0.0], [0.0, 0.0, 30.013]], "sites_fractional": [["Si", 0.0266, 0.0247, 0.4494], ["Si", 0.2358, 0.2234, 0.4576], ["Si", 0.986, 0.4717, 0.4548], ["Si", 0.271, 0.7871, 0.4588], ["Si", 0.4944, 0.9642, 0.4445], ["Si", 0.7856, 0.2618, 0.4527], ["Si", 0.5211, 0.5195, 0.4532], ["Si", 0.7311, 0.7186, 0.4536], ["Si", 0.1325, 0.369, 0.4109], ["Si", 0.3809, 0.123, 0.4105], ["Si", 0.132, 0.8776, 0.4081], ["Si", 0.3698, 0.6277, 0.4132], ["Si", 0.6287, 0.3694, 0.4118], ["Si", 0.8819, 0.1248, 0.4049], ["Si", 0.6319, 0.8555, 0.4027], ["Si", 0.8812, 0.6191, 0.4105], ["Si", 0.0049, 0.2533, 0.3616], ["Si", 0.254, 0.003, 0.3624], ["Si", 0.0015, 0.7501, 0.3643], ["Si", 0.2506, 0.5008, 0.3649], ["Si", 0.5016, 0.2506, 0.3641], ["Si", 0.7506, 0.998, 0.3622], ["Si", 0.4936, 0.7416, 0.3613], ["Si", 0.7511, 0.4977, 0.364], ["Si", 0.125, 0.125, 0.3172], ["Si", 0.375, 0.375, 0.3172], ["Si", 0.125, 0.625, 0.3172], ["Si", 0.375, 0.875, 0.3172], ["Si", 0.625, 0.125, 0.3172], ["Si", 0.875, 0.375, 0.3172], ["Si", 0.625, 0.625, 0.3172], ["Si", 0.875, 0.875, 0.3172], ["Si", 0.0, 0.0, 0.2719], ["Si", 0.25, 0.25, 0.2719], ["Si", 0.0, 0.5, 0.2719], ["Si", 0.25, 0.75, 0.2719], ["Si", 0.5, 0.0, 0.2719], ["Si", 0.75, 0.25, 0.2719], ["Si", 0.5, 0.5, 0.2719], ["Si", 0.75, 0.75, 0.2719], ["Si", 0.125, 0.375, 0.2266], ["Si", 0.375, 0.125, 0.2266], ["Si", 0.125, 0.875, 0.2266], ["Si", 0.375, 0.625, 0.2266], ["Si", 0.625, 0.375, 0.2266], ["Si", 0.875, 0.125, 0.2266], ["Si", 0.625, 0.875, 0.2266], ["Si", 0.875, 0.625, 0.2266], ["Si", 0.0, 0.25, 0.1813], ["Si", 0.25, 0.0, 0.1813], ["Si", 0.0, 0.75, 0.1813], ["Si", 0.25, 0.5, 0.1813], ["Si", 0.5, 0.25, 0.1813], ["Si", 0.75, 0.0, 0.1813], ["Si", 0.5, 0.75, 0.1813], ["Si", 0.75, 0.5, 0.1813], ["Si", 0.125, 0.125, 0.1359], ["Si", 0.375, 0.375, 0.1359], ["Si", 0.125, 0.625, 0.1359], ["Si", 0.375, 0.875, 0.1359], ["Si", 0.625, 0.125, 0.1359], ["Si", 0.875, 0.375, 0.1359], ["Si", 0.625, 0.625, 0.1359], ["Si", 0.875, 0.875, 0.1359], ["Si", 0.9925, 0.0057, 0.0891], ["Si", 0.2485, 0.2516, 0.0889], ["Si", 0.9962, 0.5032, 0.0886], ["Si", 0.2489, 0.7519, 0.0904], ["Si", 0.4942, 0.0034, 0.0909], ["Si", 0.7546, 0.248, 0.0903], ["Si", 0.4914, 0.5064, 0.0921], ["Si", 0.7511, 0.7509, 0.0896], ["Si", 0.1247, 0.3806, 0.043], ["Si", 0.3669, 0.1197, 0.0422], ["Si", 0.1199, 0.8774, 0.0473], ["Si", 0.3698, 0.6269, 0.0427], ["Si", 0.6226, 0.3806, 0.053], ["Si", 0.8699, 0.1269, 0.0375], ["Si", 0.6222, 0.881, 0.0475], ["Si", 0.8683, 0.6238, 0.0404], ["Si", 0.0229, 0.2396, 0.997], ["Si", 0.2143, 0.0146, 0.9974], ["Si", 0.0178, 0.7382, 0.0012], ["Si", 0.2237, 0.5272, 0.9957], ["Si", 0.5165, 0.243, 0.0093], ["Si", 0.7064, 0.0242, 0.9969], ["Si", 0.5174, 0.7396, 0.0036], ["Si", 0.7075, 0.5175, 0.0013], ["O", 0.204, 0.7739, 0.5078], ["Ta", 0.4157, 0.0016, 0.6071], ["O", 0.0146, 0.2642, 0.8584], ["O", 0.1079, 0.9611, 0.7081], ["O", 0.5748, 0.395, 0.5765], ["O", 0.5021, 0.4834, 0.8886], ["O", 0.9268, 0.7564, 0.8657], ["O", 0.9955, 0.5262, 0.6316], ["O", 0.5463, 0.974, 0.6494], ["O", 0.3326, 0.4082, 0.5909], ["O", 0.5353, 0.2143, 0.5182], ["O", 0.2488, 0.2171, 0.8949], ["O", 0.6368, 0.7637, 0.7087], ["Hf", 0.1294, 0.3648, 0.8974], ["O", 0.8218, 0.0817, 0.8429], ["Ta", 0.5343, 0.9184, 0.72], ["O", 0.7117, 0.979, 0.7089], ["O", 0.2079, 0.6185, 0.5874], ["Hf", 0.9357, 0.701, 0.6392], ["O", 0.4523, 0.6263, 0.6543], ["O", 0.2514, 0.4962, 0.9418], ["O", 0.574, 0.4107, 0.6712], ["O", 0.0121, 0.5074, 0.8806], ["O", 0.6179, 0.1456, 0.9896], ["Hf", 0.0841, 0.8922, 0.9076], ["Ta", 0.7185, 0.4657, 0.7768], ["Hf", 0.2118, 0.2957, 0.724], ["O", 0.2585, 0.4584, 0.8583], ["O", 0.217, 0.9561, 0.947], ["O", 0.6525, 0.3139, 0.7641], ["O", 0.7663, 0.7833, 0.7849], ["Hf", 0.5218, 0.2512, 0.7174], ["Hf", 0.3428, 0.8435, 0.8288], ["O", 0.5028, 0.8399, 0.7811], ["O", 0.0484, 0.6503, 0.7964], ["Hf", 0.8933, 0.8676, 0.5399], ["O", 0.0427, 0.9414, 0.578], ["O", 0.7075, 0.4437, 0.9539], ["Ta", 0.6551, 0.3206, 0.6239], ["O", 0.2345, 0.0535, 0.6181], ["Hf", 0.6264, 0.6064, 0.6729], ["O", 0.2742, 0.0228, 0.8233], ["Ta", 0.6518, 0.0867, 0.5315], ["O", 0.7338, 0.5371, 0.7224], ["Hf", 0.7424, 0.0381, 0.6416], ["O", 0.7476, 0.5775, 0.8343], ["O", 0.7875, 0.7709, 0.5], ["O", 0.9295, 0.9421, 0.7669], ["Hf", 0.6114, 0.714, 0.8182], ["O", 0.749, 0.2732, 0.8983], ["Ta", 0.8926, 0.1767, 0.8878], ["O", 0.1917, 0.4481, 0.7671], ["Hf", 0.5684, 0.8883, 0.9079], ["O", 0.0458, 0.9473, 0.8411], ["O", 0.5573, 0.5432, 0.7889], ["Hf", 0.067, 0.5128, 0.5683], ["O", 0.7675, 0.1842, 0.4995], ["O", 0.393, 0.3746, 0.739], ["O", 0.6982, 0.9635, 0.947], ["O", 0.9562, 0.9623, 0.4913], ["Hf", 0.2149, 0.8094, 0.7047], ["O", 0.6755, 0.1646, 0.5925], ["O", 0.8995, 0.4767, 0.7852], ["O", 0.0396, 0.5115, 0.5041], ["Ta", 0.9329, 0.5996, 0.839], ["Hf", 0.0483, 0.5455, 0.7413], ["O", 0.3816, 0.2742, 0.8161], ["Hf", 0.3429, 0.603, 0.8872], ["O", 0.1982, 0.625, 0.6981], ["O", 0.6247, 0.6196, 0.4686], ["O", 0.4873, 0.7404, 0.8694], ["O", 0.8132, 0.3745, 0.6266], ["O", 0.3397, 0.8496, 0.5941], ["Hf", 0.8287, 0.8403, 0.7249], ["O", 0.6185, 0.6347, 0.99], ["O", 0.9835, 0.7083, 0.5707], ["Ta", 0.3688, 0.153, 0.8588], ["O", 0.7648, 0.9688, 0.5701], ["Hf", 0.9827, 0.3254, 0.6484], ["O", 0.5133, 0.2117, 0.8881], ["O", 0.1285, 0.1355, 0.9915], ["O", 0.5117, 0.99, 0.5582], ["O", 0.3883, 0.8793, 0.4684], ["O", 0.6927, 0.8452, 0.8608], ["Hf", 0.1747, 0.8056, 0.5728], ["O", 0.0186, 0.3816, 0.7106], ["O", 0.1498, 0.1679, 0.7632], ["O", 0.7592, 0.6596, 0.6337], ["O", 0.1278, 0.1228, 0.4698], ["O", 0.1201, 0.6332, 0.9897], ["Hf", 0.2978, 0.549, 0.6413], ["O", 0.2899, 0.2764, 0.5053], ["Hf", 0.3596, 0.4587, 0.798], ["O", 0.8787, 0.3722, 0.4675], ["O", 0.9652, 0.0407, 0.9169], ["O", 0.3578, 0.2103, 0.6822], ["O", 0.9488, 0.6943, 0.7082], ["O", 0.1135, 0.1939, 0.667], ["Ta", 0.59, 0.3545, 0.9162], ["O", 0.5049, 0.0764, 0.7412], ["O", 0.2256, 0.842, 0.7717], ["O", 0.4835, 0.328, 0.9651], ["Hf", 0.8592, 0.905, 0.8304], ["O", 0.8799, 0.8911, 0.6552], ["O", 0.9916, 0.802, 0.9531], ["Ta", 0.4307, 0.3364, 0.5405], ["O", 0.0873, 0.3363, 0.5915], ["O", 0.4596, 0.4636, 0.4992], ["Hf", 0.2608, 0.2477, 0.6245], ["O", 0.4112, 0.1846, 0.5918], ["O", 0.3804, 0.8719, 0.6952], ["Hf", 0.0576, 0.0121, 0.6443], ["O", 0.1172, 0.8092, 0.6431], ["O", 0.2232, 0.3997, 0.6655], ["O", 0.6512, 0.1916, 0.6721], ["O", 0.9041, 0.1337, 0.6423], ["O", 0.4465, 0.9793, 0.8716], ["O", 0.4754, 0.7988, 0.9558], ["O", 0.3495, 0.639, 0.8183], ["Hf", 0.1164, 0.9987, 0.78], ["O", 0.0059, 0.2941, 0.9456], ["O", 0.238, 0.7725, 0.8805], ["O", 0.6017, 0.0036, 0.48]]}, "definitions": "The barrier for holes is the channel's valence edge less the insulator's, and that for electrons is the insulator's conduction edge less the channel's. By our own rule, the glass's valence edge passes over one filled level for every 20 anions, which in oxides usually puts it 0.2 to 0.7 eV under the highest, and with nitrogen can put it further. Its conduction edge passes over up to as many empty levels that are spread over fewer than ten atoms.", "run_times": ["r²SCAN and HSE06 on the channel's crystal in our DFT code (8 atoms): 26 s on 16 vCPUs (Intel Xeon).", "melt, quench and vibrations of the glass with PET-MAD, 6 runs (104 atoms): 1,465 to 3,469 s each on 4 vCPUs (AMD EPYC, Intel Xeon).", "r²SCAN relaxation of the glass in our DFT code, 6 runs (104 atoms): 164 to 480 s each on 16 vCPUs (AMD EPYC).", "levels of the glass in our DFT code, once with HSE06 and twice with dielectric-dependent PBE0, 6 runs (104 atoms): 425 to 805 s each on 16 vCPUs (AMD EPYC, Intel Xeon).", "melt and quench of the insulator on the channel with PET-MAD, 10 runs (211 atoms): 622 to 1,787 s each on 16 vCPUs (AMD EPYC, Intel Xeon).", "r²SCAN relaxation of the stack in our DFT code, 10 runs (211 atoms): 132 to 311 s each on 16 vCPUs (AMD EPYC, Intel Xeon)."]}